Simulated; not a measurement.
{"material": "amorphous BScO₃ on GaN", "family": "amorphous insulators on GaN and silicon carbide", "design": {"channel": "GaN", "host": "B", "guest": "Sc", "share": 0.5, "nitrogen": 0}, "what": "one periodic stack of amorphous BScO₃ and GaN(0001), with two interfaces", "formula": "Ga120Sc25B25H18N120O84", "method": "Quenched from the melt with the learned potential PET-MAD, and partly relaxed in r²SCAN with the channel's inner planes held. The barriers use this stack's line-up, HSE06 edges for the channel, and dielectric-dependent PBE0 edges for the vibrating glass. The channel is two mirrored halves, whose backs are capped with hydrogen and face each other across a gap.", "check_against_measurements": {"summary": "Barriers for holes were compared with 18 photoemission values from three groups, mostly of simple oxides on GaN. A change of insulator within one group's values was 0.63 eV off, against 1.03 eV for predicting no change, but among the metal oxides alone it was hardly better than predicting no change. Barriers for electrons failed the same check (1.6 eV off, no better than no change), and oxynitrides, the interface's own dipole and the other properties are unchecked.", "properties": {"barrier for holes": {"bar": "missed, with an error in a change of 0.63 eV, where 0.5 was allowed and predicting no change gives 1.03", "least_change_taken_as_resolved": "0.65 eV"}}, "failed": {"barrier for electrons": "an error in a change of 1.63 eV, against a bar of 0.50 and 1.60 for predicting no change"}}, "known_limit": "Against 12 measured cases on GaN and SiC, ten of this method's conduction edges were within about 0.8 eV, as often high as low. MgO's was about 3 eV too low, and that of an oxide of Al and Ti 1.5 eV too high. So a change in the barrier for electrons between insulators was no better than predicting none.", "caveats": ["By our own rule, a cell is partly crystallised if its cations' strongest Bragg peak is over half a perfect crystal's. Glassy ones have 0.15 to 0.4 of it, and some lie between.", "The hybrid's gaps of these glasses can miss those of real films by about 2 eV either way. Silica's is 9.9 eV against a measured 8.9 (Afanas'ev and Stesmans, 2000), and MgO's barriers on GaN are 2.3 eV for holes and 0.1 for electrons, against a measured 1.2 and 2.8 (Supardan and colleagues, 2019)."], "quench_ps": 13.8, "partly_crystallised": false, "strongest_bragg_peak_of_the_cations": 0.203, "barriers_ev": {"electrons": 3.495, "holes": 0.835}, "r2scan_gap_at_one_k_point_ev": 1.949, "largest_force_left_ev_angstrom": 0.118, "structure_from_learned_potential": {"lattice_angstrom": [[9.567, 5.524, 0.0], [-9.567, 5.524, 0.0], [0.0, 0.0, 46.452]], "sites_fractional": [["Ga", 0.0055, 0.4995, 0.6056], ["Ga", 0.1648, 0.8293, 0.6027], ["Ga", 0.0031, 0.0012, 0.602], ["Ga", 0.1721, 0.3339, 0.605], ["Ga", 0.3363, 0.6691, 0.6013], ["Ga", 0.3346, 0.1635, 0.6019], ["Ga", 0.5071, 0.5096, 0.6046], ["Ga", 0.6768, 0.8302, 0.6037], ["Ga", 0.5016, 0.9939, 0.6036], ["Ga", 0.6694, 0.3307, 0.6054], ["Ga", 0.8281, 0.6564, 0.6049], ["Ga", 0.8338, 0.1699, 0.6034], ["N", 0.1667, 0.664, 0.5891], ["N", 0.3354, 0.9953, 0.5896], ["N", 0.1693, 0.1677, 0.5896], ["N", 0.3359, 0.5001, 0.5904], ["N", 0.5097, 0.831, 0.5896], ["N", 0.504, 0.3369, 0.5923], ["N", 0.6723, 0.6676, 0.5884], ["N", 0.8347, 0.0029, 0.5908], ["N", 0.6645, 0.1641, 0.5901], ["N", 0.8369, 0.4953, 0.5912], ["N", 0.995, 0.828, 0.5904], ["N", 0.0046, 0.3329, 0.5906], ["Ga", 0.1658, 0.6657, 0.5476], ["Ga", 0.3337, 0.9988, 0.5478], ["Ga", 0.1668, 0.1674, 0.5477], ["Ga", 0.3336, 0.4995, 0.5482], ["Ga", 0.5019, 0.8333, 0.5478], ["Ga", 0.5015, 0.3347, 0.5488], ["Ga", 0.6675, 0.667, 0.5474], ["Ga", 0.8328, 0.0003, 0.5481], ["Ga", 0.6662, 0.1665, 0.5482], ["Ga", 0.8342, 0.4996, 0.5488], ["Ga", 0.9985, 0.8317, 0.5482], ["Ga", 0.0012, 0.334, 0.5485], ["N", 0.0, 0.5, 0.5343], ["N", 0.1667, 0.8333, 0.5343], ["N", 0.0, 0.0, 0.5343], ["N", 0.1667, 0.3333, 0.5343], ["N", 0.3333, 0.6667, 0.5343], ["N", 0.3333, 0.1667, 0.5343], ["N", 0.5, 0.5, 0.5343], ["N", 0.6667, 0.8333, 0.5343], ["N", 0.5, 0.0, 0.5343], ["N", 0.6667, 0.3333, 0.5343], ["N", 0.8333, 0.6667, 0.5343], ["N", 0.8333, 0.1667, 0.5343], ["Ga", 0.0, 0.5, 0.4922], ["Ga", 0.1667, 0.8333, 0.4922], ["Ga", 0.0, 0.0, 0.4922], ["Ga", 0.1667, 0.3333, 0.4922], ["Ga", 0.3333, 0.6667, 0.4922], ["Ga", 0.3333, 0.1667, 0.4922], ["Ga", 0.5, 0.5, 0.4922], ["Ga", 0.6667, 0.8333, 0.4922], ["Ga", 0.5, 0.0, 0.4922], ["Ga", 0.6667, 0.3333, 0.4922], ["Ga", 0.8333, 0.6667, 0.4922], ["Ga", 0.8333, 0.1667, 0.4922], ["N", 0.1667, 0.6667, 0.4784], ["N", 0.3333, 1.0, 0.4784], ["N", 0.1667, 0.1667, 0.4784], ["N", 0.3333, 0.5, 0.4784], ["N", 0.5, 0.8333, 0.4784], ["N", 0.5, 0.3333, 0.4784], ["N", 0.6667, 0.6667, 0.4784], ["N", 0.8333, 1.0, 0.4784], ["N", 0.6667, 0.1667, 0.4784], ["N", 0.8333, 0.5, 0.4784], ["N", 0.0, 0.8333, 0.4784], ["N", 1.0, 0.3333, 0.4784], ["Ga", 0.1667, 0.6667, 0.4363], ["Ga", 0.3333, 1.0, 0.4363], ["Ga", 0.1667, 0.1667, 0.4363], ["Ga", 0.3333, 0.5, 0.4363], ["Ga", 0.5, 0.8333, 0.4363], ["Ga", 0.5, 0.3333, 0.4363], ["Ga", 0.6667, 0.6667, 0.4363], ["Ga", 0.8333, 1.0, 0.4363], ["Ga", 0.6667, 0.1667, 0.4363], ["Ga", 0.8333, 0.5, 0.4363], ["Ga", 0.0, 0.8333, 0.4363], ["Ga", 1.0, 0.3333, 0.4363], ["N", 0.0, 0.5, 0.4225], ["N", 0.1667, 0.8333, 0.4225], ["N", 0.0, 0.0, 0.4225], ["N", 0.1667, 0.3333, 0.4225], ["N", 0.3333, 0.6667, 0.4225], ["N", 0.3333, 0.1667, 0.4225], ["N", 0.5, 0.5, 0.4225], ["N", 0.6667, 0.8333, 0.4225], ["N", 0.5, 0.0, 0.4225], ["N", 0.6667, 0.3333, 0.4225], ["N", 0.8333, 0.6667, 0.4225], ["N", 0.8333, 0.1667, 0.4225], ["Ga", 0.0, 0.5, 0.3804], ["Ga", 0.1667, 0.8333, 0.3804], ["Ga", 0.0, 0.0, 0.3804], ["Ga", 0.1667, 0.3333, 0.3804], ["Ga", 0.3333, 0.6667, 0.3804], ["Ga", 0.3333, 0.1667, 0.3804], ["Ga", 0.5, 0.5, 0.3804], ["Ga", 0.6667, 0.8333, 0.3804], ["Ga", 0.5, 0.0, 0.3804], ["Ga", 0.6667, 0.3333, 0.3804], ["Ga", 0.8333, 0.6667, 0.3804], ["Ga", 0.8333, 0.1667, 0.3804], ["N", 0.1667, 0.6667, 0.3666], ["N", 0.3333, 1.0, 0.3666], ["N", 0.1667, 0.1667, 0.3666], ["N", 0.3333, 0.5, 0.3666], ["N", 0.5, 0.8333, 0.3666], ["N", 0.5, 0.3333, 0.3666], ["N", 0.6667, 0.6667, 0.3666], ["N", 0.8333, 1.0, 0.3666], ["N", 0.6667, 0.1667, 0.3666], ["N", 0.8333, 0.5, 0.3666], ["N", 0.0, 0.8333, 0.3666], ["N", 1.0, 0.3333, 0.3666], ["H", 0.3333, 1.0, 0.3446], ["H", 0.1667, 0.1667, 0.3446], ["H", 0.3333, 0.5, 0.3446], ["H", 0.5, 0.8333, 0.3446], ["H", 0.6667, 0.6667, 0.3446], ["H", 0.6667, 0.1667, 0.3446], ["H", 0.8333, 0.5, 0.3446], ["H", 0.0, 0.8333, 0.3446], ["H", 1.0, 0.3333, 0.3446], ["Ga", 0.9944, 0.4939, 0.0007], ["Ga", 0.1626, 0.8378, 0.9973], ["Ga", 0.9968, 0.9956, 0.006], ["Ga", 0.167, 0.3324, 0.0007], ["Ga", 0.3228, 0.6594, 0.9998], ["Ga", 0.3415, 0.1657, 0.0014], ["Ga", 0.4997, 0.5051, 0.0005], ["Ga", 0.659, 0.8271, 0.0022], ["Ga", 0.4948, 0.9959, 0.0029], ["Ga", 0.6622, 0.3334, 0.9972], ["Ga", 0.8258, 0.6568, 0.9979], ["Ga", 0.8323, 0.1697, 0.003], ["N", 0.1583, 0.6682, 0.0125], ["N", 0.3265, 0.9938, 0.0155], ["N", 0.1677, 0.1636, 0.0121], ["N", 0.331, 0.4989, 0.0148], ["N", 0.4911, 0.8266, 0.0146], ["N", 0.5009, 0.3394, 0.0138], ["N", 0.6687, 0.6672, 0.0148], ["N", 0.8294, 0.9979, 0.0135], ["N", 0.6614, 0.1666, 0.0137], ["N", 0.8315, 0.4957, 0.0138], ["N", 0.9921, 0.8265, 0.013], ["N", 0.0017, 0.3332, 0.0156], ["Ga", 0.1656, 0.6675, 0.0551], ["Ga", 0.3316, 0.9983, 0.0565], ["Ga", 0.1686, 0.1681, 0.0562], ["Ga", 0.334, 0.5007, 0.0561], ["Ga", 0.4979, 0.8318, 0.0564], ["Ga", 0.5017, 0.3353, 0.0556], ["Ga", 0.6674, 0.666, 0.0561], ["Ga", 0.8316, 0.9995, 0.0568], ["Ga", 0.6654, 0.1679, 0.0559], ["Ga", 0.833, 0.4992, 0.0555], ["Ga", 0.999, 0.8298, 0.0559], ["Ga", 0.001, 0.3346, 0.0568], ["N", 0.0, 0.5, 0.0697], ["N", 0.1667, 0.8333, 0.0697], ["N", 0.0, 0.0, 0.0697], ["N", 0.1667, 0.3333, 0.0697], ["N", 0.3333, 0.6667, 0.0697], ["N", 0.3333, 0.1667, 0.0697], ["N", 0.5, 0.5, 0.0697], ["N", 0.6667, 0.8333, 0.0697], ["N", 0.5, 0.0, 0.0697], ["N", 0.6667, 0.3333, 0.0697], ["N", 0.8333, 0.6667, 0.0697], ["N", 0.8333, 0.1667, 0.0697], ["Ga", 0.0, 0.5, 0.1118], ["Ga", 0.1667, 0.8333, 0.1118], ["Ga", 0.0, 0.0, 0.1118], ["Ga", 0.1667, 0.3333, 0.1118], ["Ga", 0.3333, 0.6667, 0.1118], ["Ga", 0.3333, 0.1667, 0.1118], ["Ga", 0.5, 0.5, 0.1118], ["Ga", 0.6667, 0.8333, 0.1118], ["Ga", 0.5, 0.0, 0.1118], ["Ga", 0.6667, 0.3333, 0.1118], ["Ga", 0.8333, 0.6667, 0.1118], ["Ga", 0.8333, 0.1667, 0.1118], ["N", 0.1667, 0.6667, 0.1256], ["N", 0.3333, 1.0, 0.1256], ["N", 0.1667, 0.1667, 0.1256], ["N", 0.3333, 0.5, 0.1256], ["N", 0.5, 0.8333, 0.1256], ["N", 0.5, 0.3333, 0.1256], ["N", 0.6667, 0.6667, 0.1256], ["N", 0.8333, 1.0, 0.1256], ["N", 0.6667, 0.1667, 0.1256], ["N", 0.8333, 0.5, 0.1256], ["N", 0.0, 0.8333, 0.1256], ["N", 1.0, 0.3333, 0.1256], ["Ga", 0.1667, 0.6667, 0.1677], ["Ga", 0.3333, 1.0, 0.1677], ["Ga", 0.1667, 0.1667, 0.1677], ["Ga", 0.3333, 0.5, 0.1677], ["Ga", 0.5, 0.8333, 0.1677], ["Ga", 0.5, 0.3333, 0.1677], ["Ga", 0.6667, 0.6667, 0.1677], ["Ga", 0.8333, 1.0, 0.1677], ["Ga", 0.6667, 0.1667, 0.1677], ["Ga", 0.8333, 0.5, 0.1677], ["Ga", 0.0, 0.8333, 0.1677], ["Ga", 1.0, 0.3333, 0.1677], ["N", 0.0, 0.5, 0.1815], ["N", 0.1667, 0.8333, 0.1815], ["N", 0.0, 0.0, 0.1815], ["N", 0.1667, 0.3333, 0.1815], ["N", 0.3333, 0.6667, 0.1815], ["N", 0.3333, 0.1667, 0.1815], ["N", 0.5, 0.5, 0.1815], ["N", 0.6667, 0.8333, 0.1815], ["N", 0.5, 0.0, 0.1815], ["N", 0.6667, 0.3333, 0.1815], ["N", 0.8333, 0.6667, 0.1815], ["N", 0.8333, 0.1667, 0.1815], ["Ga", 0.0, 0.5, 0.2236], ["Ga", 0.1667, 0.8333, 0.2236], ["Ga", 0.0, 0.0, 0.2236], ["Ga", 0.1667, 0.3333, 0.2236], ["Ga", 0.3333, 0.6667, 0.2236], ["Ga", 0.3333, 0.1667, 0.2236], ["Ga", 0.5, 0.5, 0.2236], ["Ga", 0.6667, 0.8333, 0.2236], ["Ga", 0.5, 0.0, 0.2236], ["Ga", 0.6667, 0.3333, 0.2236], ["Ga", 0.8333, 0.6667, 0.2236], ["Ga", 0.8333, 0.1667, 0.2236], ["N", 0.1667, 0.6667, 0.2374], ["N", 0.3333, 1.0, 0.2374], ["N", 0.1667, 0.1667, 0.2374], ["N", 0.3333, 0.5, 0.2374], ["N", 0.5, 0.8333, 0.2374], ["N", 0.5, 0.3333, 0.2374], ["N", 0.6667, 0.6667, 0.2374], ["N", 0.8333, 1.0, 0.2374], ["N", 0.6667, 0.1667, 0.2374], ["N", 0.8333, 0.5, 0.2374], ["N", 0.0, 0.8333, 0.2374], ["N", 1.0, 0.3333, 0.2374], ["H", 0.3333, 1.0, 0.2594], ["H", 0.1667, 0.1667, 0.2594], ["H", 0.3333, 0.5, 0.2594], ["H", 0.5, 0.8333, 0.2594], ["H", 0.6667, 0.6667, 0.2594], ["H", 0.6667, 0.1667, 0.2594], ["H", 0.8333, 0.5, 0.2594], ["H", 0.0, 0.8333, 0.2594], ["H", 1.0, 0.3333, 0.2594], ["O", 0.5152, 0.4215, 0.7818], ["O", 0.4412, 0.6391, 0.7352], ["O", 0.1573, 0.8163, 0.778], ["O", 0.7031, 0.3751, 0.9592], ["B", 0.1545, 0.4755, 0.9584], ["B", 0.2165, 0.0971, 0.8051], ["B", 0.4101, 0.0532, 0.9531], ["O", 0.9314, 0.4641, 0.7316], ["Sc", 0.6626, 0.812, 0.8194], ["Sc", 0.1719, 0.6717, 0.6675], ["B", 0.3718, 0.3293, 0.7832], ["O", 0.7436, 0.875, 0.7248], ["B", 0.9352, 0.5833, 0.7204], ["Sc", 0.5489, 0.8475, 0.7169], ["B", 0.5653, 0.1185, 0.7396], ["O", 0.4297, 0.0856, 0.7426], ["O", 0.2122, 0.5614, 0.7534], ["Sc", 0.2387, 0.8276, 0.8165], ["O", 0.4696, 0.6568, 0.7998], ["O", 0.2918, 0.319, 0.7603], ["B", 0.3412, 0.5821, 0.8128], ["O", 0.3211, 0.129, 0.6879], ["O", 0.7354, 0.6183, 0.7527], ["B", 0.7675, 0.259, 0.6577], ["B", 0.937, 0.4443, 0.7617], ["Sc", 0.6654, 0.4414, 0.6796], ["Sc", 0.7639, 0.2544, 0.8537], ["O", 0.1723, 0.036, 0.7384], ["O", 0.4247, 0.1649, 0.9673], ["O", 0.4625, 0.969, 0.963], ["Sc", 0.4358, 0.0386, 0.8854], ["O", 0.3286, 0.2361, 0.8066], ["O", 0.0121, 0.2568, 0.709], ["B", 0.8913, 0.8931, 0.6565], ["O", 0.802, 0.6255, 0.9593], ["O", 0.7432, 0.5917, 0.6413], ["Sc", 0.5236, 0.8746, 0.9296], ["O", 0.9372, 0.892, 0.8525], ["O", 0.0255, 0.5024, 0.6454], ["O", 0.1084, 0.9266, 0.9097], ["Sc", 0.1528, 0.9463, 0.6699], ["B", 0.1843, 0.936, 0.9323], ["O", 0.6363, 0.0713, 0.9152], ["O", 0.1988, 0.8261, 0.6953], ["Sc", 0.3363, 0.3082, 0.8551], ["B", 0.4549, 0.8321, 0.6532], ["O", 0.9615, 0.338, 0.7669], ["B", 0.2656, 0.7594, 0.8808], ["O", 0.9983, 0.7065, 0.7348], ["O", 0.5481, 0.4479, 0.8761], ["O", 0.2934, 0.4472, 0.8218], ["O", 0.8293, 0.0704, 0.7578], ["O", 0.5819, 0.7498, 0.8569], ["B", 0.7682, 0.9285, 0.7533], ["O", 0.2216, 0.0086, 0.8239], ["O", 0.3714, 0.8034, 0.741], ["O", 0.956, 0.2966, 0.8365], ["O", 0.8391, 0.2039, 0.6431], ["O", 0.8781, 0.4992, 0.7794], ["Sc", 0.0328, 0.3451, 0.6694], ["Sc", 0.5613, 0.6233, 0.7653], ["B", 0.074, 0.9979, 0.7596], ["O", 0.3357, 0.0116, 0.9277], ["Sc", 0.9415, 0.7177, 0.7804], ["O", 0.575, 0.3648, 0.7199], ["O", 0.4582, 0.3445, 0.661], ["O", 0.844, 0.189, 0.9646], ["O", 0.1993, 0.517, 0.6891], ["O", 0.1451, 0.8909, 0.9604], ["O", 0.5272, 0.6016, 0.6403], ["O", 0.4496, 0.9608, 0.8102], ["O", 0.1788, 0.6234, 0.8773], ["B", 0.5547, 0.0652, 0.8239], ["O", 0.5689, 0.0719, 0.854], ["O", 0.9353, 0.8625, 0.6815], ["Sc", 0.4974, 0.5989, 0.8831], ["O", 0.6769, 0.2297, 0.7539], ["O", 0.699, 0.3519, 0.8784], ["O", 0.7534, 0.8169, 0.6455], ["O", 0.3005, 0.4485, 0.8761], ["O", 0.3143, 0.3641, 0.7053], ["B", 0.5558, 0.6716, 0.9497], ["Sc", 0.1607, 0.4712, 0.8508], ["Sc", 0.3618, 0.4806, 0.671], ["O", 0.2551, 0.6112, 0.962], ["Sc", 0.148, 0.9865, 0.8673], ["O", 0.517, 0.9627, 0.6422], ["O", 0.3517, 0.1494, 0.8748], ["O", 0.3021, 0.1172, 0.6402], ["Sc", 0.6675, 0.4111, 0.7584], ["O", 0.7996, 0.7381, 0.8136], ["O", 0.8006, 0.2882, 0.6859], ["B", 0.914, 0.7911, 0.8319], ["O", 0.6165, 0.8041, 0.9635], ["O", 0.3378, 0.7163, 0.6402], ["O", 0.868, 0.2869, 0.9198], ["Sc", 0.8315, 0.2169, 0.7262], ["O", 0.9416, 0.8871, 0.7563], ["O", 0.5101, 0.5475, 0.9622], ["B", 0.7333, 0.4977, 0.9454], ["O", 0.191, 0.3504, 0.6449], ["B", 0.9006, 0.3032, 0.9481], ["Sc", 0.1863, 0.3956, 0.7301], ["Sc", 0.9306, 0.0878, 0.8534], ["O", 0.0002, 0.9989, 0.6419], ["O", 0.0069, 0.4438, 0.9585], ["O", 0.533, 0.693, 0.9217], ["Sc", 0.3612, 0.2298, 0.7258], ["O", 0.819, 0.135, 0.8817], ["O", 0.131, 0.1651, 0.8588], ["O", 0.6784, 0.835, 0.7732], ["O", 0.0068, 0.7466, 0.8254], ["O", 0.2599, 0.8656, 0.865], ["B", 0.3675, 0.2052, 0.6629], ["O", 0.2588, 0.6393, 0.8207], ["O", 0.1691, 0.3619, 0.9616], ["Sc", 0.2352, 0.8806, 0.7382], ["O", 0.6838, 0.3054, 0.6454], ["O", 0.8595, 0.5748, 0.697], ["O", 0.1077, 0.0629, 0.7865], ["B", 0.7719, 0.1602, 0.9069], ["O", 0.6744, 0.1851, 0.8126], ["O", 0.4877, 0.7961, 0.6784], ["O", 0.1372, 0.807, 0.6415], ["O", 0.3792, 0.8211, 0.9001], ["O", 0.8017, 0.0201, 0.8205], ["O", 0.6131, 0.0514, 0.7216], ["B", 0.6666, 0.6556, 0.6541], ["Sc", 0.84, 0.1806, 0.7951], ["B", 0.6476, 0.4293, 0.8906], ["O", 0.651, 0.6261, 0.6845], ["Sc", 0.8326, 0.7468, 0.7169], ["B", 0.3336, 0.666, 0.7446], ["O", 0.6939, 0.4957, 0.917]]}, "structure_after_r2scan": {"lattice_angstrom": [[9.567, 5.524, 0.0], [-9.567, 5.524, 0.0], [0.0, 0.0, 46.452]], "sites_fractional": [["Ga", 0.0049, 0.5024, 0.6055], ["Ga", 0.1641, 0.8322, 0.6026], ["Ga", 0.0026, 0.0038, 0.6016], ["Ga", 0.1733, 0.3382, 0.6058], ["Ga", 0.335, 0.6706, 0.6015], ["Ga", 0.3362, 0.1666, 0.602], ["Ga", 0.5071, 0.5126, 0.6047], ["Ga", 0.6747, 0.8312, 0.6039], ["Ga", 0.5017, 0.9949, 0.6041], ["Ga", 0.6689, 0.3329, 0.6055], ["Ga", 0.8275, 0.6591, 0.6046], ["Ga", 0.8342, 0.1725, 0.6037], ["N", 0.1664, 0.6669, 0.589], ["N", 0.3362, 0.9978, 0.5898], ["N", 0.1703, 0.1711, 0.5899], ["N", 0.3363, 0.5029, 0.5903], ["N", 0.5082, 0.8324, 0.5896], ["N", 0.5047, 0.34, 0.592], ["N", 0.6723, 0.6699, 0.588], ["N", 0.8337, 0.0049, 0.5907], ["N", 0.6641, 0.1656, 0.5904], ["N", 0.836, 0.4974, 0.5911], ["N", 0.9944, 0.8307, 0.5901], ["N", 0.0052, 0.3357, 0.5908], ["Ga", 0.1658, 0.6661, 0.5478], ["Ga", 0.334, 0.9991, 0.548], ["Ga", 0.1671, 0.1683, 0.548], ["Ga", 0.3336, 0.4998, 0.5484], ["Ga", 0.5017, 0.8334, 0.5479], ["Ga", 0.5017, 0.3354, 0.549], ["Ga", 0.6675, 0.6673, 0.5474], ["Ga", 0.8325, 0.0006, 0.5483], ["Ga", 0.666, 0.1665, 0.5485], ["Ga", 0.8341, 0.4999, 0.5489], ["Ga", 0.9983, 0.8319, 0.5482], ["Ga", 0.0015, 0.3344, 0.5488], ["N", 0.0, 0.5, 0.5343], ["N", 0.1667, 0.8333, 0.5343], ["N", 0.0, 0.0, 0.5343], ["N", 0.1667, 0.3333, 0.5343], ["N", 0.3333, 0.6667, 0.5343], ["N", 0.3333, 0.1667, 0.5343], ["N", 0.5, 0.5, 0.5343], ["N", 0.6667, 0.8333, 0.5343], ["N", 0.5, 0.0, 0.5343], ["N", 0.6667, 0.3333, 0.5343], ["N", 0.8333, 0.6667, 0.5343], ["N", 0.8333, 0.1667, 0.5343], ["Ga", 0.0, 0.5, 0.4922], ["Ga", 0.1667, 0.8333, 0.4922], ["Ga", 0.0, 0.0, 0.4922], ["Ga", 0.1667, 0.3333, 0.4922], ["Ga", 0.3333, 0.6667, 0.4922], ["Ga", 0.3333, 0.1667, 0.4922], ["Ga", 0.5, 0.5, 0.4922], ["Ga", 0.6667, 0.8333, 0.4922], ["Ga", 0.5, 0.0, 0.4922], ["Ga", 0.6667, 0.3333, 0.4922], ["Ga", 0.8333, 0.6667, 0.4922], ["Ga", 0.8333, 0.1667, 0.4922], ["N", 0.1667, 0.6667, 0.4784], ["N", 0.3333, 1.0, 0.4784], ["N", 0.1667, 0.1667, 0.4784], ["N", 0.3333, 0.5, 0.4784], ["N", 0.5, 0.8333, 0.4784], ["N", 0.5, 0.3333, 0.4784], ["N", 0.6667, 0.6667, 0.4784], ["N", 0.8333, 1.0, 0.4784], ["N", 0.6667, 0.1667, 0.4784], ["N", 0.8333, 0.5, 0.4784], ["N", 0.0, 0.8333, 0.4784], ["N", 1.0, 0.3333, 0.4784], ["Ga", 0.1667, 0.6667, 0.4363], ["Ga", 0.3333, 1.0, 0.4363], ["Ga", 0.1667, 0.1667, 0.4363], ["Ga", 0.3333, 0.5, 0.4363], ["Ga", 0.5, 0.8333, 0.4363], ["Ga", 0.5, 0.3333, 0.4363], ["Ga", 0.6667, 0.6667, 0.4363], ["Ga", 0.8333, 1.0, 0.4363], ["Ga", 0.6667, 0.1667, 0.4363], ["Ga", 0.8333, 0.5, 0.4363], ["Ga", 0.0, 0.8333, 0.4363], ["Ga", 1.0, 0.3333, 0.4363], ["N", 0.0, 0.5, 0.4225], ["N", 0.1667, 0.8333, 0.4225], ["N", 0.0, 0.0, 0.4225], ["N", 0.1667, 0.3333, 0.4225], ["N", 0.3333, 0.6667, 0.4225], ["N", 0.3333, 0.1667, 0.4225], ["N", 0.5, 0.5, 0.4225], ["N", 0.6667, 0.8333, 0.4225], ["N", 0.5, 0.0, 0.4225], ["N", 0.6667, 0.3333, 0.4225], ["N", 0.8333, 0.6667, 0.4225], ["N", 0.8333, 0.1667, 0.4225], ["Ga", 0.0, 0.5, 0.3804], ["Ga", 0.1667, 0.8333, 0.3804], ["Ga", 0.0, 0.0, 0.3804], ["Ga", 0.1667, 0.3333, 0.3804], ["Ga", 0.3333, 0.6667, 0.3804], ["Ga", 0.3333, 0.1667, 0.3804], ["Ga", 0.5, 0.5, 0.3804], ["Ga", 0.6667, 0.8333, 0.3804], ["Ga", 0.5, 0.0, 0.3804], ["Ga", 0.6667, 0.3333, 0.3804], ["Ga", 0.8333, 0.6667, 0.3804], ["Ga", 0.8333, 0.1667, 0.3804], ["N", 0.1667, 0.6667, 0.3666], ["N", 0.3333, 1.0, 0.3666], ["N", 0.1667, 0.1667, 0.3666], ["N", 0.3333, 0.5, 0.3666], ["N", 0.5, 0.8333, 0.3666], ["N", 0.5, 0.3333, 0.3666], ["N", 0.6667, 0.6667, 0.3666], ["N", 0.8333, 1.0, 0.3666], ["N", 0.6667, 0.1667, 0.3666], ["N", 0.8333, 0.5, 0.3666], ["N", 0.0, 0.8333, 0.3666], ["N", 1.0, 0.3333, 0.3666], ["H", 0.3333, 1.0, 0.3446], ["H", 0.1667, 0.1667, 0.3446], ["H", 0.3333, 0.5, 0.3446], ["H", 0.5, 0.8333, 0.3446], ["H", 0.6667, 0.6667, 0.3446], ["H", 0.6667, 0.1667, 0.3446], ["H", 0.8333, 0.5, 0.3446], ["H", 0.0, 0.8333, 0.3446], ["H", 1.0, 0.3333, 0.3446], ["Ga", 0.9956, 0.4951, 0.0005], ["Ga", 0.1634, 0.8386, 0.9973], ["Ga", 0.9984, 0.9961, 0.0051], ["Ga", 0.1681, 0.3333, 0.0002], ["Ga", 0.3241, 0.6609, 0.9996], ["Ga", 0.343, 0.1658, 0.0008], ["Ga", 0.5004, 0.5061, 0.0001], ["Ga", 0.6605, 0.8277, 0.0017], ["Ga", 0.4963, 0.9965, 0.0025], ["Ga", 0.6632, 0.3344, 0.9967], ["Ga", 0.827, 0.6575, 0.9978], ["Ga", 0.8337, 0.1708, 0.0024], ["N", 0.1596, 0.669, 0.0125], ["N", 0.3282, 0.9945, 0.0154], ["N", 0.1692, 0.1646, 0.0118], ["N", 0.3319, 0.5, 0.0146], ["N", 0.4927, 0.8274, 0.0144], ["N", 0.5018, 0.34, 0.0135], ["N", 0.6696, 0.6678, 0.0147], ["N", 0.831, 0.9988, 0.0133], ["N", 0.6627, 0.1675, 0.0135], ["N", 0.8324, 0.4962, 0.0138], ["N", 0.9931, 0.8272, 0.0131], ["N", 0.0032, 0.3343, 0.0155], ["Ga", 0.1656, 0.6675, 0.0551], ["Ga", 0.3319, 0.9985, 0.0564], ["Ga", 0.1688, 0.1682, 0.056], ["Ga", 0.334, 0.5007, 0.056], ["Ga", 0.498, 0.8319, 0.0562], ["Ga", 0.5017, 0.3355, 0.0554], ["Ga", 0.6675, 0.6661, 0.056], ["Ga", 0.8319, 0.9996, 0.0565], ["Ga", 0.6655, 0.1681, 0.0556], ["Ga", 0.8331, 0.4993, 0.0554], ["Ga", 0.9989, 0.8299, 0.0557], ["Ga", 0.0011, 0.3346, 0.0566], ["N", 0.0, 0.5, 0.0697], ["N", 0.1667, 0.8333, 0.0697], ["N", 0.0, 0.0, 0.0697], ["N", 0.1667, 0.3333, 0.0697], ["N", 0.3333, 0.6667, 0.0697], ["N", 0.3333, 0.1667, 0.0697], ["N", 0.5, 0.5, 0.0697], ["N", 0.6667, 0.8333, 0.0697], ["N", 0.5, 0.0, 0.0697], ["N", 0.6667, 0.3333, 0.0697], ["N", 0.8333, 0.6667, 0.0697], ["N", 0.8333, 0.1667, 0.0697], ["Ga", 0.0, 0.5, 0.1118], ["Ga", 0.1667, 0.8333, 0.1118], ["Ga", 0.0, 0.0, 0.1118], ["Ga", 0.1667, 0.3333, 0.1118], ["Ga", 0.3333, 0.6667, 0.1118], ["Ga", 0.3333, 0.1667, 0.1118], ["Ga", 0.5, 0.5, 0.1118], ["Ga", 0.6667, 0.8333, 0.1118], ["Ga", 0.5, 0.0, 0.1118], ["Ga", 0.6667, 0.3333, 0.1118], ["Ga", 0.8333, 0.6667, 0.1118], ["Ga", 0.8333, 0.1667, 0.1118], ["N", 0.1667, 0.6667, 0.1256], ["N", 0.3333, 1.0, 0.1256], ["N", 0.1667, 0.1667, 0.1256], ["N", 0.3333, 0.5, 0.1256], ["N", 0.5, 0.8333, 0.1256], ["N", 0.5, 0.3333, 0.1256], ["N", 0.6667, 0.6667, 0.1256], ["N", 0.8333, 1.0, 0.1256], ["N", 0.6667, 0.1667, 0.1256], ["N", 0.8333, 0.5, 0.1256], ["N", 0.0, 0.8333, 0.1256], ["N", 1.0, 0.3333, 0.1256], ["Ga", 0.1667, 0.6667, 0.1677], ["Ga", 0.3333, 1.0, 0.1677], ["Ga", 0.1667, 0.1667, 0.1677], ["Ga", 0.3333, 0.5, 0.1677], ["Ga", 0.5, 0.8333, 0.1677], ["Ga", 0.5, 0.3333, 0.1677], ["Ga", 0.6667, 0.6667, 0.1677], ["Ga", 0.8333, 1.0, 0.1677], ["Ga", 0.6667, 0.1667, 0.1677], ["Ga", 0.8333, 0.5, 0.1677], ["Ga", 0.0, 0.8333, 0.1677], ["Ga", 1.0, 0.3333, 0.1677], ["N", 0.0, 0.5, 0.1815], ["N", 0.1667, 0.8333, 0.1815], ["N", 0.0, 0.0, 0.1815], ["N", 0.1667, 0.3333, 0.1815], ["N", 0.3333, 0.6667, 0.1815], ["N", 0.3333, 0.1667, 0.1815], ["N", 0.5, 0.5, 0.1815], ["N", 0.6667, 0.8333, 0.1815], ["N", 0.5, 0.0, 0.1815], ["N", 0.6667, 0.3333, 0.1815], ["N", 0.8333, 0.6667, 0.1815], ["N", 0.8333, 0.1667, 0.1815], ["Ga", 0.0, 0.5, 0.2236], ["Ga", 0.1667, 0.8333, 0.2236], ["Ga", 0.0, 0.0, 0.2236], ["Ga", 0.1667, 0.3333, 0.2236], ["Ga", 0.3333, 0.6667, 0.2236], ["Ga", 0.3333, 0.1667, 0.2236], ["Ga", 0.5, 0.5, 0.2236], ["Ga", 0.6667, 0.8333, 0.2236], ["Ga", 0.5, 0.0, 0.2236], ["Ga", 0.6667, 0.3333, 0.2236], ["Ga", 0.8333, 0.6667, 0.2236], ["Ga", 0.8333, 0.1667, 0.2236], ["N", 0.1667, 0.6667, 0.2374], ["N", 0.3333, 1.0, 0.2374], ["N", 0.1667, 0.1667, 0.2374], ["N", 0.3333, 0.5, 0.2374], ["N", 0.5, 0.8333, 0.2374], ["N", 0.5, 0.3333, 0.2374], ["N", 0.6667, 0.6667, 0.2374], ["N", 0.8333, 1.0, 0.2374], ["N", 0.6667, 0.1667, 0.2374], ["N", 0.8333, 0.5, 0.2374], ["N", 0.0, 0.8333, 0.2374], ["N", 1.0, 0.3333, 0.2374], ["H", 0.3333, 1.0, 0.2594], ["H", 0.1667, 0.1667, 0.2594], ["H", 0.3333, 0.5, 0.2594], ["H", 0.5, 0.8333, 0.2594], ["H", 0.6667, 0.6667, 0.2594], ["H", 0.6667, 0.1667, 0.2594], ["H", 0.8333, 0.5, 0.2594], ["H", 0.0, 0.8333, 0.2594], ["H", 1.0, 0.3333, 0.2594], ["O", 0.5064, 0.4339, 0.7795], ["O", 0.4452, 0.6616, 0.7357], ["O", 0.1643, 0.836, 0.7773], ["O", 0.7032, 0.3767, 0.9587], ["B", 0.1569, 0.4783, 0.9583], ["B", 0.2199, 0.1107, 0.8057], ["B", 0.4107, 0.0504, 0.9527], ["O", 0.9356, 0.4798, 0.731], ["Sc", 0.6751, 0.8262, 0.8198], ["Sc", 0.1646, 0.6836, 0.6677], ["B", 0.3625, 0.3462, 0.7833], ["O", 0.7436, 0.8881, 0.725], ["B", 0.9358, 0.5974, 0.7201], ["Sc", 0.5523, 0.8643, 0.7157], ["B", 0.5675, 0.1371, 0.7371], ["O", 0.4322, 0.1054, 0.7392], ["O", 0.2164, 0.5873, 0.7537], ["Sc", 0.2503, 0.8461, 0.8153], ["O", 0.4805, 0.6781, 0.8005], ["O", 0.2775, 0.3299, 0.761], ["B", 0.3465, 0.603, 0.8109], ["O", 0.3024, 0.1546, 0.6877], ["O", 0.7359, 0.6332, 0.7523], ["B", 0.7708, 0.2694, 0.6577], ["B", 0.9387, 0.4595, 0.7611], ["Sc", 0.6629, 0.454, 0.6793], ["Sc", 0.7767, 0.2651, 0.8528], ["O", 0.1755, 0.0551, 0.7391], ["O", 0.4242, 0.1625, 0.9667], ["O", 0.4667, 0.9693, 0.9627], ["Sc", 0.4462, 0.0416, 0.8849], ["O", 0.3273, 0.252, 0.8068], ["O", 0.0168, 0.2737, 0.7095], ["B", 0.8934, 0.904, 0.6563], ["O", 0.8054, 0.6283, 0.9593], ["O", 0.7434, 0.601, 0.6411], ["Sc", 0.5281, 0.8758, 0.929], ["O", 0.9453, 0.9014, 0.853], ["O", 0.0235, 0.5127, 0.645], ["O", 0.1079, 0.9248, 0.91], ["Sc", 0.1542, 0.9632, 0.6694], ["B", 0.1859, 0.9358, 0.9323], ["O", 0.6371, 0.0759, 0.9144], ["O", 0.2029, 0.8469, 0.6945], ["Sc", 0.3467, 0.3056, 0.8559], ["B", 0.4516, 0.8271, 0.6533], ["O", 0.966, 0.355, 0.7665], ["B", 0.2738, 0.7637, 0.8799], ["O", 0.0004, 0.7215, 0.7343], ["O", 0.5572, 0.45, 0.875], ["O", 0.2866, 0.4629, 0.8158], ["O", 0.8358, 0.0862, 0.7573], ["O", 0.6005, 0.7609, 0.8577], ["B", 0.7722, 0.9439, 0.7534], ["O", 0.2333, 0.0265, 0.8245], ["O", 0.3776, 0.8268, 0.7396], ["O", 0.9693, 0.3067, 0.8363], ["O", 0.8415, 0.2131, 0.6429], ["O", 0.8794, 0.5149, 0.7784], ["Sc", 0.0361, 0.3587, 0.6698], ["Sc", 0.565, 0.6426, 0.7651], ["B", 0.0766, 0.0119, 0.7601], ["O", 0.3363, 0.0059, 0.9274], ["Sc", 0.9485, 0.733, 0.7803], ["O", 0.5734, 0.3816, 0.719], ["O", 0.4578, 0.3627, 0.66], ["O", 0.8479, 0.1906, 0.9641], ["O", 0.1968, 0.535, 0.6894], ["O", 0.1474, 0.8949, 0.9607], ["O", 0.5312, 0.6184, 0.6386], ["O", 0.4611, 0.9807, 0.8081], ["O", 0.1858, 0.6284, 0.8767], ["B", 0.5681, 0.0814, 0.8221], ["O", 0.5781, 0.0895, 0.8523], ["O", 0.9363, 0.876, 0.6815], ["Sc", 0.5094, 0.6042, 0.8821], ["O", 0.6776, 0.2487, 0.7513], ["O", 0.7185, 0.3667, 0.8779], ["O", 0.7568, 0.8274, 0.645], ["O", 0.3164, 0.4584, 0.8717], ["O", 0.324, 0.3977, 0.7064], ["B", 0.5578, 0.6723, 0.9493], ["Sc", 0.1717, 0.4823, 0.8484], ["Sc", 0.3704, 0.5146, 0.6723], ["O", 0.2576, 0.6141, 0.9617], ["Sc", 0.1537, 0.988, 0.8678], ["O", 0.5186, 0.9582, 0.6425], ["O", 0.3596, 0.1515, 0.8763], ["O", 0.3125, 0.1291, 0.6404], ["Sc", 0.6657, 0.4264, 0.7575], ["O", 0.8112, 0.7513, 0.8133], ["O", 0.8073, 0.3007, 0.6856], ["B", 0.9243, 0.8032, 0.8319], ["O", 0.6204, 0.8053, 0.963], ["O", 0.3308, 0.7165, 0.6403], ["O", 0.8674, 0.2929, 0.92], ["Sc", 0.834, 0.2309, 0.7261], ["O", 0.9453, 0.9007, 0.756], ["O", 0.5119, 0.5479, 0.9618], ["B", 0.7362, 0.501, 0.9451], ["O", 0.1959, 0.3686, 0.6452], ["B", 0.9019, 0.3064, 0.948], ["Sc", 0.1869, 0.4178, 0.731], ["Sc", 0.9413, 0.0954, 0.8548], ["O", 0.0022, 0.0086, 0.6413], ["O", 0.0087, 0.4461, 0.9586], ["O", 0.534, 0.6928, 0.9214], ["Sc", 0.3579, 0.2514, 0.726], ["O", 0.8236, 0.1429, 0.8817], ["O", 0.1409, 0.1696, 0.8601], ["O", 0.6882, 0.8523, 0.7739], ["O", 0.0197, 0.7623, 0.8255], ["O", 0.2696, 0.8723, 0.8645], ["B", 0.3635, 0.225, 0.6627], ["O", 0.2696, 0.6635, 0.8204], ["O", 0.1711, 0.3644, 0.9612], ["Sc", 0.241, 0.9026, 0.7374], ["O", 0.6838, 0.3123, 0.6455], ["O", 0.8589, 0.5888, 0.6969], ["O", 0.1076, 0.0699, 0.7878], ["B", 0.7735, 0.1668, 0.9066], ["O", 0.6936, 0.1958, 0.811], ["O", 0.4825, 0.784, 0.678], ["O", 0.1363, 0.8189, 0.6412], ["O", 0.3898, 0.8239, 0.8988], ["O", 0.8188, 0.0324, 0.8212], ["O", 0.6159, 0.0677, 0.7197], ["B", 0.6677, 0.6675, 0.6534], ["Sc", 0.8648, 0.1951, 0.7957], ["B", 0.6586, 0.4361, 0.89], ["O", 0.6478, 0.6375, 0.6836], ["Sc", 0.8365, 0.7631, 0.7174], ["B", 0.3384, 0.69, 0.7446], ["O", 0.6986, 0.5014, 0.9167]]}, "definitions": "The barrier for holes is the channel's valence edge less the insulator's, and that for electrons is the insulator's conduction edge less the channel's. By our own rule, the glass's valence edge passes over one filled level for every 20 anions, which in oxides usually puts it 0.2 to 0.7 eV under the highest, and with nitrogen can put it further. Its conduction edge passes over up to as many empty levels that are spread over fewer than ten atoms.", "run_times": ["r²SCAN and HSE06 on the channel's crystal (4 atoms): 11 s on 16 vCPUs (Intel Xeon).", "melt, quench and vibrations of the glass with PET-MAD, 6 runs (120 atoms): 2,685 to 4,186 s each on 4 vCPUs (AMD EPYC).", "r²SCAN relaxation of the glass in the DFT code, 6 runs (120 atoms): 204 to 570 s each on 16 vCPUs (AMD EPYC, Intel Xeon).", "levels of the glass in the DFT code, once with HSE06 and twice with dielectric-dependent PBE0, 6 runs (120 atoms): 371 to 1,030 s each on 16 vCPUs (AMD EPYC, Intel Xeon).", "melt and quench of the insulator on the channel with PET-MAD, 10 runs (302 atoms): 877 to 1,706 s each on 16 vCPUs (AMD EPYC, Intel Xeon).", "r²SCAN relaxation of the stack in the DFT code, 10 runs (392 atoms): 403 to 826 s each on 16 vCPUs (AMD EPYC, Intel Xeon)."]}